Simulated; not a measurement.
{"formula": "PtCrO2", "space_group": "R-3m", "property": "altermagnetism and spin splitting", "method": {"name": "r²SCAN+U (U = 1 eV on Cr)", "program": "dft", "known_error": "Its classing of a given order agreed with a second analysis for all 137 antiferromagnets in our tests, so it is as sure as the calculated order and structure."}, "notes": ["These values belong to the calculated collinear order, which may well not be the real one, and another order would have others.", "The values leave out spin–orbit coupling.", "The remaining notes are on the crystal's structure and ground state.", "A non-collinear magnetic order, of which none was calculated, may be lower.", "r²SCAN+U can choose the wrong magnetic order, or give one to a crystal that really has none."], "caution": "The crystal's structure or ground state is in some doubt; see the notes after the results.", "structure": {"cell": {"a": 2.911, "c": 18.249}, "sites": [["Pt", "3a", 0, 0, 0], ["Cr", "3b", 0, 0, 0.5], ["O", "6c", 0, 0, 0.1103]], "relaxed_in": "r²SCAN+U (U = 1 eV on Cr)", "starting_structure": "a calculated one from the Materials Project"}, "values": {"is_altermagnet": false, "largest_spin_moment_within_a_sphere_μB": 2.4}, "ground_state": {"method": "r²SCAN+U", "program": "dft", "energy_above_hull_meV_per_atom": 0, "magnetic_order": "antiferromagnetic"}, "notes_on_the_results": {"notes": ["In the calculated order, spins are opposed in 2/3 of the Cr–Cr pairs at 2.91 Å. The real crystal's pattern can be another.", "It isn't an altermagnet, since a translation takes one spin's atoms to the other's, which makes the two spins' bands the same at every k-point. None of the orders that were searched is one.", "The remaining notes are on the crystal's structure and ground state.", "In its magnetic order, a distortion strains the crystal by up to 0.4% and shifts atoms by up to 0.02 Å, which is averaged out in the structure that is given.", "The crystal comes out as a metal with its U, which suits insulators: a U favours moments, and an order of charges or orbitals that would open a gap can be missed."]}}